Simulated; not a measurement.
{"formula": "BaIrGe2", "space_group": "Cmcm", "property": "optical response and colour of a metal", "method": {"name": "r²SCAN", "program": "dft", "known_error": "In our tests on 21 metals, its reflectance near 633 nm missed the measured one by 4 percentage points in the median, but by 19 to 28 in copper, TiN and AuAl₂, and in an earlier test by 38 in VN."}, "notes": ["The spectrum is that of independent particles, without local fields or spin–orbit coupling. The free electrons' damping isn't calculated, but taken as 0.1 eV. The transitions between bands are smeared by 0.1 eV, and their lifetimes, which would smooth peaks and dips, are left out.", "A reflectance is a flat surface's at normal incidence, and the colour is that of its mirror reflection in daylight. They and ε are means over polarisations. The film is free-standing and has that mean ε, and the sunlight is AM1.5G. The sphere is far smaller than the wavelength, and a value for a range is a mean over photon energy.", "The lowest plasmon is taken as the first energy at which ε₁ rises through zero with an ε₂ under 2, or under 5 if that zero is sharp. The strongest peak of energy loss can lie far higher. Over 8 eV ε₁ often grazes zero, so the plasmon can be many eV wide, and another zero could have counted. Its energy hasn't been tested against measurement."], "values": {"unscreened_plasma_energy_of_free_electrons_eV": 3.98, "least_unscreened_plasma_energy_over_polarisations_eV": 2.49, "polarisation_of_plasmon_and_onset": "along a", "lowest_plasmon_eV": 12.59, "interband_onset_eV": null, "reflectance_percent": {"450 nm": 38, "550 nm": 39, "633 nm": 42, "650 nm": 43}, "permittivity_at_633_nm": {"ε1": 0.96, "ε2": 11}, "interband_ε2": {"0.5 eV": 50, "0.75 eV": 29, "1 eV": 22, "1.25 eV": 17, "1.5 eV": 13, "2 eV": 11, "3 eV": 9.5, "5 eV": 7.3}, "colour_CIELAB": {"L*": 69, "a*": 2, "b*": 2, "C*": 3}, "sunlight_absorbed_by_an_opaque_piece_percent": 50, "daylight_through_a_10_nm_film_percent": 39, "width_of_hyperbolic_range_eV": 0.0, "absorption_of_a_small_sphere_in_water_um2_per_um3": {"400 to 700 nm": 19, "700 to 1350 nm": 8.4}, "mean_interband_ε2_from_800_to_2500_nm": 24}, "structure": {"cell": {"a": 4.115, "b": 12.499, "c": 7.131}, "sites": [["Ba", "4c", 0, 0.055, 0.25], ["Ir", "4c", 0, 0.7834, 0.25], ["Ge", "8f", 0, 0.3254, 0.0522]], "relaxed_in": "r²SCAN", "starting_structure": "a calculated one from the Alexandria database"}, "ground_state": {"method": "r²SCAN", "program": "dft", "energy_above_hull_meV_per_atom": 62, "magnetic_order": "none"}, "notes_on_the_results": {"notes": ["The free electrons' plasma energy is 3.98 eV (5.1 along a, 2.5 along b and 3.9 along c). The plasmon is given for light polarised along a, where the crystal conducts best. That polarisation's ε₁ first rises through zero at 1.84 eV, but with an ε₂ of 10 that is too damped to count as a plasmon. The lowest zero that is sharp, or has little loss, is the plasmon at 12.59 eV.", "For light polarised along a, the ε₂ of the transitions between bands is already over 1 at 0.3 eV, the lowest energy that is looked at, so no onset is given. A clear window, in which it stays under 1 just above the plasmon, is looked for only where the plasmon lies under 5 eV.", "At 633 nm, by axis, ε is 2.2 + 11i along a, 1.8 + 8.8i along b and −1.1 + 13i along c. Depending on the polarisation, it reflects 41% along a, 37% along b and 48% along c, a contrast of 12 points by the unrounded values.", "The absorption of a small sphere of it in water has no strong, clear peak between 0.5 and 5 eV, but rises to 45 μm² per μm³ by 5 eV. The sphere's plasmon needs ε₁ near −3.5 and a small ε₂.", "From 6.01 eV to 7.23 eV, ε₁ is negative for one polarisation and positive for another, and that is the widest of several such stretches. But to count as hyperbolic it has to be larger in size than ε₂ in both, and no such range is 0.05 eV wide. Within that stretch it comes nearest at 6.68 eV, where ε is −3.1 + 7.1i along a, 2.1 + 6.5i along b and −2.6 + 7.8i along c."]}, "run_times": {"this_property": ["r²SCAN single point with independent-particle optics (8 atoms, 324 k-points, 129 bands, k·p interpolation between the k-points): 2.0 min on 4 vCPUs (AMD EPYC)."]}}